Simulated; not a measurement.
{"formula": "Mg6AlBi", "space_group": "Amm2", "property": "relaxed structure and formation energy", "method": {"name": "r²SCAN", "program": "our DFT code", "known_error": "On alloys and other crystals with few anions or none in our tests, it missed measured formation enthalpies by 0.05 eV per atom and volumes by 1.5% on average. Its competing phases and elements may have used any of our builds. Put on one zero, their energies agreed within 0.13 meV per atom in nine of ten, but about one magnetic run in fifty ended in another state."}, "notes": ["A learned potential took the relaxation's first steps, and DFT finished it. No distortion of lower symmetry was looked for, except any that an order of spins or orbitals brings, so the crystal may be unstable against one.", "The values with spin–orbit coupling rest on a further run, with no atom moved. All the others leave it out. In our tests on six compounds, our DFT code and VASP differed by 0.01 eV per atom on average in the coupling's effect on the formation energy.", "The hull is built from a list of measured and predicted phases of these elements, in the same method. Most of those were relaxed by a learned potential and then loosely by DFT, which in a few left the potential's cell as it was.", "Without spin–orbit coupling, which lowers free atoms of Tl, Pb, Bi and Po, the cohesive energy is too high.", "The states at the Fermi level are averaged over about 0.1 eV.", "A label such as Mg1 counts that element's sites, in the structure's order.", "The formation energy is relative to hcp Mg, fcc Al and rhombohedral Bi.", "Our list of phases has no other structure of this formula, so none was compared.", "The relaxed crystal is itself among the listed phases, one from the Materials Project."], "values": {"formation_energy_eV_per_atom": 0.01, "energy_above_hull_meV_per_atom": 117, "cohesive_energy_eV_per_atom": 2.01, "band_gap_eV": 0.0, "states_at_fermi_level_per_eV_per_atom": 0.33, "unenhanced_sommerfeld_coefficient_mJ_per_K2_per_mol_of_atoms": 0.77, "density_g_per_cm3": 3.5, "volume_Å3_per_atom": 22.65, "magnetic_order": "none", "formation_energy_with_spin_orbit_eV_per_atom": 0.022, "band_gap_with_spin_orbit_eV": 0.0, "states_at_fermi_level_with_spin_orbit_per_eV_per_atom": 0.34, "dimensions_of_bonding": 3, "is_polar": true, "nearest_neighbours_Å": {"Mg–Mg": 3.06, "Mg–Al": 3.13, "Mg–Bi": 3.16}, "neighbours": {"Mg1": "10 Mg (2 at 3.09, 4 at 3.16 and 4 at 3.24 Å) and 2 Bi at 3.18 Å [anticuboctahedron]", "Mg2": "10 Mg at 3.10 to 3.24 Å and 2 Al at 3.13 Å [anticuboctahedron]", "Mg3": "8 Mg at 3.06 to 3.42 Å, 2 Al at 3.13 Å and 2 Bi at 3.21 Å [anticuboctahedron]", "Mg4": "2 Al at 3.14 and 3.19 Å, 8 Mg at 3.16 to 3.25 Å and 2 Bi at 3.16 and 3.17 Å [anticuboctahedron]", "Al": "10 Mg (6 at 3.13, 2 at 3.14 and 2 at 3.19 Å) and 2 Bi at 3.24 Å [anticuboctahedron]", "Bi": "10 Mg at 3.16 to 3.21 Å and 2 Al at 3.24 Å [anticuboctahedron]"}, "lowest_mixture_of_other_formulas": [{"formula": "Mg", "share_of_atoms": 0.375}, {"formula": "Mg3Al2", "space_group": "P4_132", "share_of_atoms": 0.312, "formation_energy_eV_per_atom": -0.018, "structure_is_from": "OQMD"}, {"formula": "Mg3Bi2", "space_group": "Ia-3", "share_of_atoms": 0.312, "formation_energy_eV_per_atom": -0.324, "structure_is_from": "the Materials Project"}], "energy_above_that_mixture_meV_per_atom": 117}, "structure": {"cell": {"a": 5.145, "b": 6.481, "c": 10.871}, "sites": [["Mg", "2a", 0, 0, 0], ["Mg", "2a", 0, 0, 0.4947], ["Mg", "4d", 0, 0.2358, 0.247], ["Mg", "4e", 0.5, 0.2492, 0.5779], ["Al", "2b", 0.5, 0, 0.3303], ["Bi", "2b", 0.5, 0, 0.8278]], "relaxed_in": "r²SCAN", "before_relaxation": {"source": "a calculated one from the Alexandria database", "space_group": "Amm2", "cell": {"a": 5.043, "b": 6.496, "c": 11.349}, "sites": [["Mg", "2a", 0, 0, 0], ["Mg", "2a", 0, 0, 0.4896], ["Mg", "4d", 0, 0.2311, 0.2406], ["Mg", "4e", 0.5, 0.2469, 0.5754], ["Al", "2b", 0.5, 0, 0.332], ["Bi", "2b", 0.5, 0, 0.8249]]}}, "notes_on_the_results": {"notes": ["No moments survive from a start with parallel spins."]}, "run_times": {"relaxation_and_ground_state": ["The learned potential PET-MAD, first guess at the structure, which DFT may not use (8 atoms): 12 s on 4 vCPUs (Intel Xeon).", "Our DFT code, r²SCAN single point, 3 runs (8 atoms): from 6 s (192 k-points, light settings) to 17 s (192 k-points, spin-polarised, light settings) on 4 vCPUs (AMD EPYC), summing to 34 s.", "Our DFT code, r²SCAN relaxation, 2 runs (8 atoms): 11 s (216 k-points, 7 steps) and 21 s (504 k-points, 6 steps) on 16 vCPUs (AMD EPYC).", "Our DFT code, r²SCAN single point with band energies (8 atoms, 240 k-points, bands at 211 k-points): 12 s on 16 vCPUs (Intel Xeon).", "Our DFT code, r²SCAN single point with density of states (8 atoms, 126 k-points, 1,008-point k-mesh for the density of states): 10 s on 16 vCPUs (Intel Xeon).", "Our DFT code, r²SCAN+SOC single point with density of states (8 atoms, 126 k-points, 1,008-point k-mesh for the density of states): 19 s on 16 vCPUs (AMD EPYC).", "Together these used 23 vCPU-minutes."]}}